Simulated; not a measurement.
{"formula": "NaAlSiO4", "space_group": "Pca2_1", "property": "doping limits", "method": {"name": "r²SCAN supercells of the charged native defects, at one k-point, corrected for their size, and set against HSE06's band edges", "program": "VASP 6.6.1, with our DFT code for the band edges and the permittivity, and pydefect 0.10.1 for the correction", "known_error": "Where two crystals' limits differed by 0.75 eV or more, the one with the lower value had reached the higher measured carrier density in 26 of 26 p-type pairs, mostly against three oxides, and 36 of 47 n-type ones, and in wide gaps the limits can be too hopeful by 0.7 eV or more."}, "notes": ["The limits are from vacancies of Na, Al, Si and O; the vacancy of a whole SiO₄ ion; interstitial Na, Al, Si and O; the antisites O on Na, O on Al, O on Si, Na on O, Al on O, Al on Na, Si on O, Si on Na, Si on Al, Na on Al and Al on Si. Of the sites of O, only three were calculated. Net charges are in brackets, with any spin. With its electrons paired, each is taken at its usual charges, or, if it has none, at growing charges of both signs, up to one that is too great for it, and beyond 4 only as far as its ions' full charges lead. Unpaired electrons are tried where one of those states has a level for them. A listed state needn't be the defect's stable one anywhere in the gap, and at a high charge may include carriers that the host traps beside it. No molecular ion was calculated as an interstitial. The supercell has 112 atoms, and its images lie 10.3 Å apart. There, at one mean-value k-point, away from Γ, VASP relaxed 194 defect structures with PBEsol, and then, with r²SCAN, each defect's best at each charge that it held. A relaxation stops, often at its first step in the second functional, once it is predicted to gain under 4 meV more in the first or 8 meV in the second, and that gain is counted. One that runs out of steps may have up to 50 meV left. The size correction (after Kumagai and Oba) uses a static permittivity of 4.6 to 5.6 by axis.", "A limit is the Fermi level at which the first of these native defects costs nothing, and says nothing of whether a dopant dissolves or is shallow.", "The remaining notes are on the crystal's structure and ground state.", "The gap in r²SCAN is typically 20 to 30% too narrow, by our tests."], "caution": "Some of these results are doubtful; see the notes after them.", "values": {"host_band_gap_eV": 6.52, "p_type_limit_above_valence_band_eV": null, "n_type_limit_below_conduction_band_eV": 0.4, "growth_for_these_limits": "the best for each doping", "are_only_lower_bounds": true}, "structure": {"cell": {"a": 10.259, "b": 5.16, "c": 13.999}, "sites": [["Na", "4a", 0.0243, 0.0487, 0], ["Na", "4a", 0.2123, 0.5582, 0.2476], ["Al", "4a", 0.0274, 0.9404, 0.7491], ["Al", "4a", 0.2203, 0.5472, -0.003], ["Si", "4a", 0.0312, 0.4412, 0.6224], ["Si", "4a", 0.2225, 0.0468, 0.3741], ["O", "4a", 0.0024, 0.856, 0.1515], ["O", "4a", -0.0075, 0.6241, 0.7124], ["O", "4a", 0.0575, 0.4882, 0.0296], ["O", "4a", 0.0708, 0.9875, 0.3482], ["O", "4a", 0.1837, 0.483, 0.5975], ["O", "4a", 0.1908, 0.9628, 0.7825], ["O", "4a", 0.2632, 0.8754, 0.4667], ["O", "4a", 0.2444, 0.3517, 0.3979]], "relaxed_in": "r²SCAN", "starting_structure": "a measured one from the Crystallography Open Database"}, "ground_state": {"method": "r²SCAN", "program": "our DFT code", "energy_above_hull_meV_per_atom": 0, "magnetic_order": "none"}, "notes_on_the_results": {"notes": ["Aligned by the mean electrostatic potential, HSE06's valence-band top lies 0.84 eV below r²SCAN's, and its conduction-band bottom 0.26 eV above r²SCAN's, whose gap is 5.42 eV with the supercell's settings. The chemical potentials are bounded by the crystal's competing phases, calculated in our DFT code with r²SCAN at 0 K, and by O₂ at 1000 K and 1 bar, with free energies from CODATA and the NIST-JANAF tables. Any lower form of its own formula is ignored.", "p-type limit: not settled, since the whole cell rearranged around Si on O (6+), which might pin first. The structures that did settle put it at 2.45 eV or more, counted from the valence-band top into the gap. With the Fermi level at that value, interstitial Na (+) costs nothing. This is with chemical potentials, counted from the elements at 0 K, of −2.78 eV for Na, −6.62 eV for Al, −7.03 eV for Si and −1.10 eV for O, in equilibrium with O₂ gas at 1000 K and 1 bar, solid NaAlSi₂O₆ from the Materials Project and solid Al₂O₃ from the Materials Project.", "In that growth, with the Fermi level at the valence-band top, the formation energies, in the order in which the donors would pin it, are −2.45 eV for interstitial Na (+), −2.15 eV for Si on Al (+), −1.19 eV for Al on Na (2+), −1.60 eV for interstitial Al (3+), −1.11 eV for Na on O (3+), −0.18 eV for the O vacancy (2+), −0.23 eV for the SiO₄ vacancy (4+), 0.26 eV for interstitial Si (4+), 0.78 eV for Si on Na (3+), 1.03 eV for Na on O (2+, spin 1/2), 1.94 eV for interstitial Si (3+, spin 1/2), 3.00 eV for Al on O (4+, spin 1/2), 1.66 eV for interstitial Al (2+, spin 1/2), 3.58 eV for Si on O (4+), 2.98 eV for Al on O (3+), 3.68 eV for the SiO₄ vacancy (3+, spin 1/2), 4.68 eV for Si on O (3+, spin 1/2), 3.39 eV for Si on Na (2+, spin 1/2), 2.58 eV for Na on O (+), 3.23 eV for Al on Na (+, spin 1/2), 6.48 eV for Al on O (2+, spin 1/2), 3.70 eV for the O vacancy (+, spin 1/2), 8.10 eV for O on Si (2+), 8.37 eV for Si on O (2+), 4.60 eV for O on Na (+), 7.35 eV for O on Si (+, spin 1/2), 7.54 eV for O on Al (+), 10.03 eV for Al on O (+) and 12.07 eV for Si on O (+, spin 1/2). Where a defect costs more at a greater charge, by these energies it never takes that charge with the Fermi level in the gap. For a lower form of the SiO₄ vacancy (4+), a lower form of Al on O (3+), Al on O (5+) and a lower form of Si on O (4+) there is only a rough estimate from PBEsol, by which each would pin the Fermi level later. Interstitial Na (+) has 5 O at 2.30 to 2.69 Å.", "n-type limit: 0.40 eV, counted from the conduction-band bottom into the gap. With the Fermi level there, the Na vacancy (−) and Al on Si (−) cost nothing. This is in the growth that favours n-type doping most, with chemical potentials, counted from the elements at 0 K, of −0.56 eV for Na, −1.33 eV for Al, 0.00 eV for Si and −4.74 eV for O, in equilibrium with elemental Si and solid Na₂SiO₃ from the Materials Project.", "In that growth, with the Fermi level at the conduction-band bottom, the formation energies, in the order in which the acceptors would pin it, are −0.40 eV for the Na vacancy (−), −0.40 eV for Al on Si (−), 0.24 eV for Na on Al (2−), 1.46 eV for the Al vacancy (3−), 1.64 eV for O on Na (3−), 1.11 eV for interstitial O (2−), 5.48 eV for O on Al (5−), 2.42 eV for Si on O (2−), 5.23 eV for the Si vacancy (4−), 9.62 eV for O on Si (6−), 6.52 eV for O on Al (4−, spin 1/2), 3.79 eV for O on Na (2−, spin 1/2), 6.44 eV for Al on O (3−), 6.44 eV for the Si vacancy (3−, spin 1/2), 4.62 eV for the Al vacancy (2−, spin 1/2), 7.68 eV for O on Al (3−), 10.32 eV for O on Si (4−), 5.40 eV for Al on O (2−, spin 1/2), 2.91 eV for Si on O (−, spin 1/2), 3.35 eV for interstitial O (−, spin 1/2), 11.52 eV for O on Si (3−, spin 1/2), 4.07 eV for Na on Al (−, spin 1/2), 9.70 eV for O on Al (2−, spin 1/2), 5.69 eV for Al on O (−), 6.14 eV for O on Na (−), 13.37 eV for O on Si (2−), 12.65 eV for O on Al (−) and 15.82 eV for O on Si (−, spin 1/2). Where a defect costs more at a greater charge, by these energies it never takes that charge with the Fermi level in the gap. For a lower form of O on Al (3−) and a lower form of O on Si (6−) there is only a rough estimate from PBEsol, by which each would pin the Fermi level later. Around the Na vacancy (−), its 4 nearest O (at first 2.33 to 2.40 Å away) move about 0.15 Å outwards.", "HSE06 often falls short in a gap this wide. DD-RSH-CAM, a hybrid whose exact exchange follows the crystal's screening in r²SCAN, puts the band edges 9.7 eV apart, by our DFT code and without spin–orbit coupling. In oxides that is often 0.5 eV or more too wide. With its edges in place of HSE06's, the same defects would give an n-type limit of 1.28 eV. That can't be trusted across so large a difference, but the limits from HSE06 are probably too hopeful.", "O on Na (3+), O on Na (2+), O on Al (3+), O on Al (2+), O on Si (4+) and O on Si (3+) are left out, since each doesn't hold that charge here, and takes electrons from the valence band or from distant atoms. Na on O (−), Si on O (4−) and Si on O (3−) are left out, since each doesn't hold that charge here, and gives electrons to the conduction band or to distant atoms. O on Si (5−) is left out, since it gave no energy, so a limit may in truth lie deeper in the gap. Whether a defect holds a charge was tested only in PBEsol or r²SCAN, so a state that is left out might be held with the Fermi level between r²SCAN's band edge and HSE06's. One of the runs for each of O on Si (2+), O on Si (4+), Si on O (6+), O on Na (3−) and O on Al (5−) gave no usable energy, so a cheaper form may have been missed."]}, "run_times": {"this_property": ["Our DFT code, r²SCAN single point (56 atoms, 16 k-points): 35 s on 4 vCPUs (AMD EPYC).", "Our DFT code, HSE06 single point (56 atoms, 8 k-points): 2.1 min on 32 vCPUs (AMD EPYC).", "Our DFT code, r²SCAN single point with band energies (56 atoms, 32 k-points, bands at 4 k-points): 24 s on 16 vCPUs (AMD EPYC).", "Our DFT code, r²SCAN DFPT Γ-point phonons, permittivity and Born charges with their ground state (56 atoms, 16 k-points, further k-points of its own for the field's response): 3.6 min on 16 vCPUs (AMD EPYC).", "pydefect, finite-size charge corrections, 242 runs: 2 to 6 s each on 4 vCPUs, summing to 11 min.", "Our DFT code, r²SCAN DFPT permittivity and Born charges with their ground state (56 atoms, 16 k-points, further k-points of its own for the field's response): 72 s on 16 vCPUs (Intel Xeon).", "Our DFT code, RPA@r²SCAN dielectric matrix at one q-point with its ground state (56 atoms, 2 k-points, 3,091 empty bands, 100 eV screening cutoff): 10 min on 16 vCPUs (Intel Xeon).", "Our DFT code, DD-RSH-CAM single point (56 atoms, 8 k-points): 3.1 min on 32 vCPUs (Intel Xeon).", "Its runs, timed or not, include those on the perfect crystal, and any on an element, but not those behind its hull of competing phases."]}}